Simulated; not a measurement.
{"formula": "Co21Al2B6", "space_group": "Fm-3m", "property": "orbital make-up of the electronic states", "method": {"name": "r²SCAN, with Löwdin's projections of the states", "program": "our DFT code", "known_error": "In our tests on 61 crystals, our DFT code and VASP agreed within 0.05 eV on a centre and 1 point on a share nine times in ten, but another choice of orbitals often changes a share by 10 to 60% of itself, and typically moves a centre by 0.1 eV, or by 0.3 for an early metal's d and 0.7 for a metal's p."}, "notes": ["Our DFT code projects the states on free atoms' orbitals, made orthogonal by Löwdin's method, and our own script averages over energy, so counts and shares are approximate.", "A shell's centre is the mean energy of the middle 80% of its filled states, over all its element's atoms, and its marks are the means around their 10% and 90% points. Its count includes its share of the bonds, so a formally empty shell has one too.", "Energies are from the Fermi level, and states are counted down to −12 eV, or −17 for Al 3p and B 2p. A shell may have gaps between its marks, so its centre is a mean and needn't be a level. Weight in a distant band can pull a mark far out, and the centre too.", "Densities of states are of both spins, and are converged to about 5%, except beside narrow peaks and in dips. Those at the Fermi level are averaged over about 0.1 eV, so beside a steep edge they take in its tail.", "The rest of the states lies in shells that aren't named, such as most elements' outer s, or in no orbital, as between the atoms. Most metals' empty p shells aren't projected on, so their neighbours' counts and shares take in part of that weight.", "The remaining notes are on the crystal's structure and ground state.", "r²SCAN puts the magnetic metals Cr, Fe and Co too low in energy beside many of their compounds, so one that has been made can seem unstable, most of all where that element is among its competing phases.", "r²SCAN can give a metal moments that are too large, or that the real one lacks, and can choose the wrong order."], "values": {"filled_shells": {"Co 3d": {"electrons_per_atom": 7.8, "centre_eV": -2.5, "lower_mark_eV": -4.9, "upper_mark_eV": -0.6}, "Al 3p": {"electrons_per_atom": 2.5, "centre_eV": -3.94, "lower_mark_eV": -7.1, "upper_mark_eV": -1.2}, "B 2p": {"electrons_per_atom": 2.8, "centre_eV": -4.66, "lower_mark_eV": -6.9, "upper_mark_eV": -1.9}}, "states_at_the_fermi_level_per_eV_per_atom": 0.84, "mean_states_per_eV_per_atom_in_ranges_from_the_fermi_level": {"−1.5 to 0 eV": 1.12, "−0.3 to 0 eV": 1.06, "0 to 0.3 eV": 0.9, "0 to 1.5 eV": 0.7}, "shares_at_the_fermi_level_percent": {"Co 3d": 87, "B 2p": 5, "Al 3p": 2, "the rest": 6}, "states_at_the_fermi_level_per_eV_per_atom_of_its_element": {"Co 3d": 1.02, "Al 3p": 0.21, "B 2p": 0.21}}, "structure": {"cell": {"a": 10.385}, "sites": [["Co", "4a", 0, 0, 0], ["Co", "32f", 0.3824, 0.3824, 0.3824], ["Co", "48h", 0, 0.1711, 0.1711], ["Al", "8c", 0.25, 0.25, 0.25], ["B", "24e", 0.276, 0, 0]], "relaxed_in": "r²SCAN", "starting_structure": "a calculated one from the Open Quantum Materials Database"}, "ground_state": {"method": "r²SCAN", "program": "our DFT code", "energy_above_hull_meV_per_atom": 32, "magnetic_order": "ferromagnetic"}, "notes_on_the_results": {"notes": ["Within 1.5 eV of the Fermi level the density of states, per eV and atom and averaged over about 0.1 eV, is highest (1.82) at the lower end of that range. Within 1.5 eV of the Fermi level it is lowest (0.42) at the upper end of that range."]}, "run_times": {"this_property": ["Our DFT code, r²SCAN single point with density of states (29 atoms, 6×6×6 k-mesh, 11×11×11 k-mesh for the density of states, spin-polarised): 83 s on 16 vCPUs (AMD EPYC)."]}}